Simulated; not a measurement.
{"formula": "Cu2ZnSiSe2S2", "space_group": "C2", "property": "Pockels effect", "method": {"name": "r²SCAN perturbation theory for χ⁽²⁾, the Raman tensors, the Born charges and the vibrations at Γ, in a clamped cell at 0 K and at low optical frequency", "program": "The DFT code, with our own scripts for combining those by Veithen, Gonze and Ghosez's formula", "known_error": "In our tests on three crystals whose gaps in r²SCAN are under 1.5 eV, CdSe's r was 0.9 times the measured one, GaAs's 1.4 times, and CuCl's had the wrong sign."}, "notes": ["r is in Voigt's notation, with x along a, y along b and z normal to both. Symmetry gives the entries that aren't listed, and all change sign in the inverted crystal.", "Each largest value is over all polarisations of the light and directions of the field. The field's sense, which isn't given, is the one that makes r positive, and its parts' signs follow that.", "A field E changes the refractive index n by −n³rE/2.", "Copper's filled 3d levels lie too high in r²SCAN, which often makes the gap far too narrow, so the electrons' response may be several times too large.", "The electrons' and the ions' parts are given for the six largest entries only.", "The remaining notes are on the crystal's structure and ground state.", "r²SCAN puts Cu's and Ag's filled d levels too high, so such a compound's gap is typically 0.6 to 1.1 eV too narrow, and can close."], "structure": {"cell": {"a": 12.006, "b": 5.363, "c": 5.373, "beta": 116.04}, "sites": [["Cu", "4c", 0.2502, 0, 0.2811], ["Zn", "2a", 0, 0.4911, 0], ["Si", "2b", 0, 0.0148, 0.5], ["Se", "4c", 0.1277, 0.7682, 0.8631], ["S", "4c", 0.1204, 0.2381, 0.3859]], "relaxed_in": "r²SCAN", "starting_structure": "a calculated one from the Open Quantum Materials Database"}, "values": {"largest_r_pm_per_V": 1.33, "largest_n3r_pm_per_V": 27.8, "largest_n3r_over_the_permittivity_along_the_field_pm_per_V": 2.77, "of_the_largest_r": {"light_polarised": "at θ = 44° from z and φ = 53° from x", "field": "at θ = 41° from z and φ = 80° from x", "electrons_part_pm_per_V": 0.74, "ions_part_pm_per_V": 0.59, "clamped_permittivity_along_the_field": 10.0, "vibrations_that_give_most": [{"frequency_cm-1": 198, "part_pm_per_V": 0.44, "kinetic_energy": "77% on Se and 11% on Zn"}, {"frequency_cm-1": 277, "part_pm_per_V": 0.24, "kinetic_energy": "88% on S"}]}, "r_pm_per_V": {"r63": 0.93, "r52": 0.9, "r32": 0.83, "r12": -0.82, "r43": 0.72, "r61": -0.59, "r41": 0.53, "r22": 0.1}, "electrons_parts_pm_per_V": {"r63": 0.51, "r52": 0.52, "r32": 0.41, "r12": -0.43, "r43": 0.43, "r61": -0.43}, "ions_parts_pm_per_V": {"r63": 0.42, "r52": 0.38, "r32": 0.42, "r12": -0.39, "r43": 0.28, "r61": -0.16}, "refractive_indices_for_light_polarised": {"at θ = 36° from z and φ = 180° from x": 2.701, "along b": 2.704, "at θ = 54° from z and φ = 0° from x": 2.795}}, "ground_state": {"method": "r²SCAN", "program": "dft", "energy_above_hull_meV_per_atom": 10, "magnetic_order": "none"}, "notes_on_the_results": {"notes": ["The electrons' response keeps r²SCAN's own gap, which is about 1.2 eV on its k-mesh, though a mesh can miss the band edges. The cell is clamped, as above its acoustic resonances, so the part that a piezoelectric strain adds is left out.", "The product n³r is largest for about the same light and field as r.", "The ratio of n³r to the clamped permittivity along the field is largest for about the same light and field as r."]}, "run_times": {"this_property": ["r²SCAN DFPT Raman tensors and χ⁽²⁾ with their ground state (8 atoms, 5×5×5 k-mesh, 9×9×9 k-mesh for the density and further k-points of its own for the field's response): 16 min on 16 vCPUs (AMD EPYC).", "r²SCAN DFPT Γ-point phonons, permittivity and Born charges with their ground state (8 atoms, 128 k-points, further k-points of its own for the field's response): 6 s on one H100 GPU.", "Together these used 4.3 vCPU-hours and 6 s of an H100."]}}